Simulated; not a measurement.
{"formula": "(NH4)2Mg3(SO4)3(OH)2·2H2O", "space_group": "Cmc2_1", "property": "point defect", "of": {"defect": "O on N's site"}, "method": {"name": "r²SCAN+rVV10 supercell at one k-point, searched from several starting structures in PBEsol, corrected for its size, and set against HSE06's band edges", "program": "VASP 6.6.1, with our DFT code for the band edges and the permittivity, and pydefect 0.10.1 for the correction"}, "notes": ["Charges from +1 to −1 were calculated, in a supercell of 152 atoms whose images lie 9.7 Å apart. There, at one mean-value k-point, away from Γ, VASP relaxed twelve defect structures with PBEsol, and then, with r²SCAN+rVV10, the best at each charge that the defect held. A relaxation stops, often at its first step in the second functional, once it is predicted to gain under 4 meV more in the first or 8 meV in the second, and that gain is counted. One that runs out of steps may have up to 50 meV left. The size correction (after Kumagai and Oba) uses a static permittivity of 5.7 to 8.6 by axis.", "Only the nearest neighbours are listed, so longer bonds may be left out.", "The remaining notes are on the crystal's structure and ground state.", "The gap in r²SCAN+rVV10 is typically 20 to 30% too narrow, by our tests."], "caution": "Some of these results are doubtful; see the notes after them.", "values": {"stable_charges": null, "transition_levels": null, "formation_energy_with_fermi_level_at_valence_band_top_eV": null, "formation_energy_with_fermi_level_in_mid_gap_eV": null}, "structure": {"cell": {"a": 17.955, "b": 7.447, "c": 9.773}, "sites": [["N", "8b", 0.1943, 0.0357, 0.0023], ["H", "4a", 0, 0.1958, 0.5068], ["H", "4a", 0, 0.473, 0.7565], ["H", "8b", 0.084, 0.1664, 0.7125], ["H", "8b", 0.1631, 0.2575, 0.7113], ["H", "8b", 0.1571, 0.0532, 0.5458], ["H", "8b", 0.219, 0.0207, 0.4177], ["H", "8b", 0.1677, 0.1528, 0.9777], ["H", "8b", 0.2354, 0.059, 0.0731], ["Mg", "4a", 0, 0.1984, 0.26], ["Mg", "8b", 0.085, 0.4602, 0.5432], ["S", "4a", 0, 0.1879, 0.939], ["S", "8b", 0.1725, 0.2994, 0.2694], ["O", "4a", 0, 0.0772, 0.8125], ["O", "4a", 0, 0.0707, 0.0606], ["O", "4a", 0, 0.3074, 0.4555], ["O", "4a", 0, 0.4531, 0.1753], ["O", "8b", 0.0672, 0.3026, 0.9363], ["O", "8b", 0.1136, 0.1605, 0.2592], ["O", "8b", 0.1189, 0.2325, 0.6549], ["O", "8b", 0.1605, 0.4091, 0.3931], ["O", "8b", 0.1711, 0.413, 0.1447], ["O", "8b", 0.2455, 0.209, 0.279]], "relaxed_in": "r²SCAN+rVV10", "starting_structure": "a measured one from the Crystallography Open Database"}, "ground_state": {"method": "r²SCAN+rVV10", "program": "our DFT code", "energy_above_hull_meV_per_atom": 0, "magnetic_order": "none"}, "notes_on_the_results": {"notes": ["The band edges are HSE06's, by our DFT code, 7.2 eV apart. Aligned by the mean electrostatic potential, HSE06's valence-band top lies 0.84 eV below r²SCAN+rVV10's, and its conduction-band bottom 0.48 eV above r²SCAN+rVV10's, whose gap is 5.91 eV with the supercell's settings. Unless it is said below, a deep level stays put while those edges move, so its depth changes by that edge's shift.", "The defect's levels aren't settled, since at a charge of +1 a run didn't finish or didn't settle.", "The study goes on without counting those runs of the defect, so none of the numbers below is settled. As the Fermi level rises through the gap, the defect's charge goes from +1 to −1. (+1/−1) lies 3.97 eV above the valence-band top and 3.26 eV below the conduction-band bottom. It takes more than one electron at once (negative U), and there the charge 0 lies 0.86 eV higher.", "At a charge of +1, it has 2 H at 0.98 Å, where N had 4 H at 1.03 Å (of which 2 H are now 1.39 to 1.94 Å away), and one H atom has moved 0.9 Å away from the defect's site. At a charge of −1, it has 3 H at 0.99 to 1.04 Å, where N had 4 H at 1.03 Å (of which 1 H is now 2.96 Å away), and lies 0.3 Å off the site, and one H atom has moved 2.1 Å away from the defect's site.", "Formation energy, not settled: 2.19 eV with the Fermi level in mid-gap (−1.43 eV at the valence-band top and −0.71 eV at the conduction-band bottom), with chemical potentials, counted from the elements at 0 K, of −2.34 eV for O and −0.55 eV for N, in equilibrium with elemental S, solid Mg(OH)₂ from the Materials Project, solid MgSO₄·H₂O from the Materials Project and solid MgSO₄·7H₂O from the Materials Project. By these energies the crystal can't form from H₂, N₂ and O₂ at 1000 K and 1 bar (−0.71 eV for H, −1.03 eV for N and −1.10 eV for O), so the growth that needs the least of those gases is taken, whether or not it is the best. Where the energy is below zero, the defect would form until it had moved the Fermi level.", "At a charge of +1 at least one starting structure didn't settle, or rearranged the whole cell, and is left out."], "on_the_method": {"known_error": "This sort of defect wasn't checked systematically, but donors' levels deeper than 0.1 eV were 0.4 eV from measured ones on average, and anion vacancies' 0.6 eV; formation energies were 0.5 eV off for Schottky and Frenkel pairs, nearly all in halides, and a like calculation of neutral oxygen vacancies was 0.8 eV off."}}, "run_times": {"this_property": ["Our DFT code, r²SCAN single point, 2 runs (76 atoms): 16 s (3×3×3 k-mesh) and 31 s (72 k-points) on 16 vCPUs (AMD EPYC).", "Our DFT code, r²SCAN single point with band energies, 4 runs (76 atoms): from 21 s (3×3×3 k-mesh, bands at 10 k-points) to 41 s (3×3×3 k-mesh, bands at 34 k-points) on 16 vCPUs, summing to 2.0 min.", "Our DFT code, HSE06 single point with band energies (76 atoms, 12 k-points, bands at 1 k-point): 2.6 min on 32 vCPUs (Intel Xeon).", "Our DFT code, r²SCAN DFPT Γ-point phonons, permittivity and Born charges with their ground state (76 atoms, 3×3×3 k-mesh, further k-points of its own for the field's response): 18 min on 16 vCPUs (Intel Xeon).", "pydefect, finite-size charge corrections, 17 runs: 2 to 4 s each on 4 vCPUs, summing to 44 s.", "Its runs, timed or not, include those on the perfect crystal, and any on an element, but not those behind its hull of competing phases."]}}